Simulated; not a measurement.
{"formula": "MgSe2", "space_group": "R-3m", "property": "refractive index and optical absorption", "method": {"name": "r²SCAN by independent particles, moved to HSE06's gap, without excitons, local fields, phonons or spin–orbit coupling", "program": "dft", "known_error": "In our tests on 54 crystals with direct gaps over 1.2 eV, it missed the refractive index measured below the gap by 3% on average, while Abbe numbers were about a quarter too high, and absorption near the edge was often only half the measured."}, "notes": ["Coordinates of k are in the reciprocal axes of the conventional cell."], "caution": "Some of these results are doubtful; see the notes after them.", "structure": {"cell": {"a": 4.176, "c": 14.786}, "sites": [["Mg", "3a", 0, 0, 0], ["Se", "6c", 0, 0, 0.4196]], "relaxed_in": "r²SCAN", "starting_structure": "a guess, made by putting other elements into another crystal's structure, and relaxing or resizing it with learned potentials"}, "values": {"refractive_index_at_long_wavelengths": 2.69, "electronic_permittivity": 7.33, "refractive_index_at_589_nm": 2.57, "refractive_index_at_589_nm_by_polarisation": {"across c": 2.01, "along c": 3.69}, "birefringence_at_long_wavelengths": 0.715, "birefringence_at_589_nm": 1.676, "abbe_number": null, "onset_of_direct_absorption_at_1_per_μm_eV": 0.89, "onset_above_band_gap_eV": 0.17, "onset_of_direct_absorption_at_10_per_μm_eV": 1.93, "direct_absorption_at_589_nm_per_μm": 13, "efficiency_of_an_ideal_solar_cell_0.5_μm_thick_by_direct_absorption_percent": 20.7}, "ground_state": {"method": "r²SCAN", "program": "dft", "energy_above_hull_meV_per_atom": 117, "magnetic_order": "none"}, "notes_on_the_results": {"notes": ["Every transition is moved up by 0.49 eV, which makes the least direct gap 0.88 eV, as in HSE06. The band gap in HSE06 is 0.72 eV, and without phonons nothing is absorbed between the two.", "The transition across r²SCAN's least direct gap, at the zone-boundary point k = (0, 0, 1.5), is allowed: its Kane energy 2|p|²/m is 2.05 eV, as a mean over polarisations (3.1 across c and 0.00 along c). That is summed over the 2 transitions within about 0.03 eV of the lowest.", "Some polarisation reaches 1 per μm at 0.88 eV, and at 1.39 eV all of them do, a spread of 0.50 eV. By axis, it is first reached at 0.88 eV across c and 1.39 eV along c.", "Up to 8 eV, the mean ε₂, smoothed by 0.1 eV, has peaks of 2.8 at 2.0 eV, 8.5 at 4.3 eV and 12 at 7.6 eV.", "Light of 589 nm lies above the direct gap, so the index there is the real part of a complex one, which we haven't tested and which can change fast with the wavelength. The mean index doesn't rise from 656 nm to 486, where it is 2.85 and 2.53, so it has no Abbe number.", "The mean indices, the absorption, its onsets and the efficiency are from n and k averaged over the three principal polarisations, whose permittivities are the eigenvalues of the complex tensor. The electronic permittivity is the mean of those eigenvalues in the static limit, and so needn't be the mean index squared. At 589 nm the three polarisations have indices of 2.01, 2.01 and 3.69, and coefficients 4πk/λ of 16, 16 and 7.1 per μm. Where the polarisations differ much, a real film or powder can be far from their mean, depending on its grains' size and orientation.", "Sunlight (AM1.5G) offers 59.5 mA/cm² above the band gap of 0.72 eV, of which a film 500 nm thick on a mirror, with no reflection at its front, absorbs 51.1 by direct transitions. With only the radiative loss of a perfect absorber with that gap, a film's efficiency would be 20.7%. That is as uncertain as the absorption near the edge.", "The shift exceeds the gap that it corrects, so the strength of the absorption near the edge is uncertain. Local fields, which are strong in a molecule or a molecular ion, would lower the index most along its bonds, and can halve the birefringence.", "The onsets share the error of HSE06's gap. In our tests on 27 semiconductors to which it gave under 1 eV, HSE06 missed the measured gap by 0.2 eV on average.", "The remaining notes are on the crystal's structure and ground state.", "The crystal lies 117 meV per atom above another structure of this formula, one from the Materials Project in space group Pa-3.", "In r²SCAN, a gap as narrow as this crystal's is often half the real one, or less."]}, "run_times": {"this_property": ["HSE06 single point with band energies, 2 runs (3 atoms, 200 k-points): 7 s (bands at 3 k-points) and 16 s (bands at 1 k-point) on 16 vCPUs.", "r²SCAN single point with independent-particle optics (3 atoms, 500 k-points, 36 bands, k·p interpolation between the k-points): 19 s on 4 vCPUs (Intel Xeon).", "r²SCAN single point with independent-particle optics (3 atoms, 500 k-points, 1 k-point for the optics, 5 empty bands): 7 s on 4 vCPUs (Intel Xeon).", "Together these used 7.9 vCPU-minutes."]}}